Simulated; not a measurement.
{"formula": "CaAg(SeO4)2", "space_group": "C2/m", "property": "electric field gradients and quadrupole couplings", "method": {"name": "r²SCAN", "program": "dft", "known_error": "In our tests on 74 crystals, none a known magnet or with a U, 83 quadrupole couplings lay typically 10% from the measured ones, but small ones can be far off, and in four salts with nearly degenerate d orbitals Fe's Mössbauer splittings were mostly 1.6 to 3 times too large."}, "notes": ["The gradients are for atoms at rest. Vzz is the tensor's principal value of largest size. A coupling is the size of eQVzz/h, for the isotope's tabulated quadrupole moment Q (Stone, IAEA, INDC(NDS)-0833, 2021). A site's number counts its element's sites in the structure's order.", "The gradients are those of the magnetic state, whose order, uneven filling of the orbitals or slight distortion can give a site a gradient or an asymmetry that the structure's symmetry forbids. Where it makes a site's atoms differ, the largest is given. An NQR line leaves out the hyperfine field of that order, which would split it.", "The remaining notes are on the crystal's structure and ground state.", "r²SCAN can choose the wrong magnetic order, or give one to a crystal that really has none."], "caution": "The crystal's structure or ground state is in some doubt; see the notes after the results.", "structure": {"cell": {"a": 8.411, "b": 5.752, "c": 7.362, "beta": 94.75}, "sites": [["Ag", "2a", 0, 0, 0], ["Ca", "2c", 0, 0, 0.5], ["Se", "4i", 0.3591, 0, 0.2421], ["O", "4i", 0.25, 0, 0.0441], ["O", "4i", 0.2587, 0, 0.4216], ["O", "8j", 0.0273, 0.2648, 0.7505]], "relaxed_in": "r²SCAN", "starting_structure": "a calculated one, made by putting other elements into a structure from the Materials Project or the Crystallography Open Database and relaxing it with the learned potential PET-OMat"}, "values": {"sites": {"Ag": {"Vzz_1e21_V_per_m2": 15.1, "asymmetry": 0.23}, "Ca": {"Vzz_1e21_V_per_m2": -2.91, "asymmetry": 0.09, "isotope": "43Ca", "quadrupole_coupling_size_MHz": 2.88, "highest_NQR_line_MHz": 0.616}, "Se": {"Vzz_1e21_V_per_m2": 0.94, "asymmetry": 0.59}, "O1": {"Vzz_1e21_V_per_m2": 17.3, "asymmetry": 0.64, "Vzz_axis": "towards a neighbouring Se", "isotope": "17O", "quadrupole_coupling_size_MHz": 10.7, "highest_NQR_line_MHz": 3.0}, "O2": {"Vzz_1e21_V_per_m2": 17.3, "asymmetry": 0.13, "Vzz_axis": "towards a neighbouring Se", "isotope": "17O", "quadrupole_coupling_size_MHz": 10.7, "highest_NQR_line_MHz": 3.21}, "O3": {"Vzz_1e21_V_per_m2": 17.1, "asymmetry": 0.23, "Vzz_axis": "towards a neighbouring Se", "isotope": "17O", "quadrupole_coupling_size_MHz": 10.6, "highest_NQR_line_MHz": 3.14}}}, "ground_state": {"method": "r²SCAN", "program": "dft", "energy_above_hull_meV_per_atom": 34, "magnetic_order": "antiferromagnetic"}, "notes_on_the_results": {"notes": ["By Löwdin's projections, O1's p orbital along the axis of Vzz holds 1.37 electrons, and the two across it 1.78 each on average; O2's p orbital along the axis of Vzz holds 1.37 electrons, and the two across it 1.80 each on average; O3's p orbital along the axis of Vzz holds 1.38 electrons, and the two across it 1.80 each on average. These counts move charge from anions to cations, so they compare only between sites with like neighbours, and to about 0.03 electron. In our tests such counts followed large changes of a gradient, but not always those of about 10%.", "The remaining notes are on the crystal's structure and ground state.", "Without a U, the gap in r²SCAN of a compound with moments on an open d shell can be several times too narrow."]}, "run_times": {"this_property": ["r²SCAN single point with electric field gradients (24 atoms, 128 k-points, spin-polarised): 40 s on 16 vCPUs (AMD EPYC).", "r²SCAN single point (24 atoms, 128 k-points, spin-polarised): 62 s on 16 vCPUs (AMD EPYC).", "Together these used 27 vCPU-minutes."]}}